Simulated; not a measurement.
{"formula": "Ba3Sr2Ga2", "space_group": "C2/m", "property": "orbital make-up of the electronic states", "method": {"name": "r²SCAN, with Löwdin's projections of the states", "program": "our DFT code", "known_error": "In our tests on 61 crystals, our DFT code and VASP agreed within 0.05 eV on a centre and 1 point on a share nine times in ten, but another choice of orbitals often changes a share by 10 to 60% of itself, and typically moves a centre by 0.1 eV, or by 0.3 for an early metal's d and 0.7 for a metal's p."}, "notes": ["Our DFT code projects the states on free atoms' orbitals, made orthogonal by Löwdin's method, and our own script averages over energy, so counts and shares are approximate."], "caution": "Some of these results are doubtful; see the notes after them.", "values": {"filled_shells": null, "shares_at_the_fermi_level_percent": null}, "structure": {"cell": {"a": 15.29, "b": 4.389, "c": 10.129, "beta": 112.88}, "sites": [["Ba", "2a", 0, 0, 0], ["Ba", "4i", 0.1218, 0, 0.4312], ["Sr", "4i", 0.3281, 0, 0.172], ["Ga", "4i", 0.3194, 0, 0.7893]], "relaxed_in": "r²SCAN", "starting_structure": "a calculated one from the Alexandria database"}, "ground_state": {"method": "r²SCAN", "program": "our DFT code", "energy_above_hull_meV_per_atom": 53, "magnetic_order": "antiferromagnetic"}, "notes_on_the_results": {"notes": ["A run for this analysis departs from the ground state's: a moment differs by 0.17 μB. So one of the two isn't converged, or they are in different states. For that reason its figures, which follow, don't count as the crystal's values. Filled states per atom, of the shells that this analysis covers, with their centre, and in brackets their mean energies around the 10% and the 90% mark: Ba 5p, 6.0 electrons at −14.38 eV (−14.67 to −14.10); Ga 4s, 1.7 electrons at −5.54 eV (−5.90 to −3.88); Ga 4p, 3.3 electrons at −0.82 eV (−2.00 to −0.20). Energies are from the Fermi level, and states are counted down to −17 eV. A shell may have gaps between its marks, and a little weight in a distant band can pull either one far out.", "A run for this analysis departs from the ground state's: a moment differs by 0.17 μB. So one of the two isn't converged, or they are in different states. For that reason its figures, which follow, don't count as the crystal's values. States at the Fermi level, per eV and per atom of each element: Ba 5d 0.678, Sr 4d 0.525, Ga 4s 0.019 and Ga 4p 0.658. So the states there are 39% Ba 5d, 20% Sr 4d, 1% Ga 4s, 25% Ga 4p and 14% in other orbitals. The d shells of Ba and Sr are wide enough to take in part of their neighbours' states, so their shares can be too high. All the states, of both spins, per eV and atom: 0.738 at the Fermi level. Below it they average 1.091 over 0.3 eV and 0.867 over 1.5 eV, and above it 1.194 and 1.223. Averaged over about 0.1 eV, the curve that gives those means has 1.317 at its own Fermi level, so the figures at the Fermi level depend much on how the states are smeared and sampled. Within 1.5 eV of the Fermi level, and averaged over about 0.1 eV, that density is highest (1.61) at +1.35 eV. It is lowest (0.50) at −1.10 eV.", "The remaining notes are on the crystal's structure and ground state.", "DFT often gives a metal weak moments that the real one lacks, so this one's may not be real.", "In its magnetic order, a distortion strains the crystal by up to 0.4% and shifts atoms by up to 0.02 Å, which is averaged out in the structure that is given."]}, "run_times": {"this_property": ["Our DFT code, r²SCAN single point with density of states, 6 runs (14 atoms, 560-point k-mesh for the density of states, spin-polarised): from 6.0 min (100 k-points) to 14 min (336 k-points) on 16 vCPUs (AMD EPYC), summing to 54 min.", "Our DFT code, r²SCAN single point with density of states, 2 runs (14 atoms, 336 k-points, 560-point k-mesh for the density of states, spin-polarised): 8.6 to 10 min each on 32 vCPUs (AMD EPYC).", "Together these used 24 vCPU-hours.", "Of these, the runs added for the analysis of the shells (methods run: r²SCAN) used 13 vCPU-hours.", "Of these, the runs added for the analysis of the Fermi level (methods run: r²SCAN) used 11 vCPU-hours.", "A calculation may also rest on runs that weren't added for it."]}}